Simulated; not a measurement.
{"material": "ZnO with Mg on 25% of the cation sites, with the dopants in quasi-random arrangement 4, stress-free", "series": ["ZnO with 12 Mg on cation sites, in a cell of 48 formula units, stress-free: the dopants' arrangement changes", "ZnO with n Mg on cation sites, in a cell of 48 formula units, with the dopants in quasi-random arrangement 4, stress-free: the number n changes"], "method": "Plane-wave PAW DFT in our DFT code, with static nuclei, in a neutral periodic cell of 48 formula units, Zn36Mg12O48. Structures were searched with the learned potential PET-MAD, which also proposed the steps, and relaxed on r²SCAN+rVV10's forces at the k-point (¼, ¼, ¼). Values in r²SCAN, PBEsol and LDA are each relaxed again in that functional, on its own lattice, and HSE06's are single points on the r²SCAN+rVV10 structures. Energies, gaps and charges are taken on four k-points that include Γ, after a search for lower electronic states, which also tries spin in the main method, and in the others if the gap is narrow. A gap is between the last filled and the first empty level there, a defect's included. The smooth cutoff is centred at 570 eV, or 510 eV in HSE06. The cell's size and c/a are free, and it keeps its hexagonal or cubic shape. The cations are in one fixed quasi-random arrangement. Coordinations are Hoppe's effective ones, with their weighted bond lengths. The layered structure is the wurtzite's own cell, relaxed with each column's mean buckling held at zero, so it needn't be a minimum. Rock salt and zinc blende have a quasi-random arrangement of their own. Two cells' levels are lined up by the mean electrostatic potential at their O atoms. There is no vibrational, surface or interface energy.", "known_errors": ["The checks against measurements give mean differences, for r²SCAN+rVV10 unless another method is named. Our marks were set beforehand. A value's is in brackets, and changes between compositions or stresses have to be within 50% of their size, with 80% going the right way.", "The lattice constant a, against AlScN and GaScN films: 0.8% off on 13 values (mark 1%); the changes are 31% off; 9 of 9 go the right way. This met our marks.", "The ratio c/a, against AlScN, AlBN, GaScN and ZnMgO films: 0.9% off on 20 values (mark 1.5%); the changes are 33% off; 12 of 12 go the right way. This met our marks.", "The HSE06 gap, against AlScN, AlBN, AlYN and ZnMgO films: 12% off on 13 values (mark 10%); the changes are 39% off; 7 of 8 go the right way. This missed our marks.", "The dopant's share past which rock salt is lower than wurtzite, against where it first appears in films: 33% off on 4 values (mark 25%). This missed our marks. It's 49% against 35 to 40% in AlScN, 37% against 58% in ZnMgO, and 19% against 30% in AlCrN.", "Other dopants weren't checked, nor the effects of vacancies or strain.", "VASP's r²SCAN+rVV10 differs by 1% on 7 energies (of 339 meV per formula unit on average).", "In undoped crystals, on 33 energies (of 350 meV per formula unit on average), the differences from the RPA are 3% for r²SCAN+rVV10, 5% for r²SCAN, 9% for PBEsol, 6% for LDA and 4% for HSE06.", "A doped cell's stress-free phases are searched twice, the second time harder. So a lower form may remain.", "Another quasi-random arrangement of the dopants changed 36 energies between phases by 5% on average, and 27 meV per formula unit at most."], "energy_over_the_wurtzite_phase_meV_per_formula_unit": {"layered hexagonal (held flat)": {"r²SCAN+rVV10": 59.7, "r²SCAN": 71.2, "PBEsol": 73.1, "LDA": 69.8, "HSE06": 84.8, "methods_agree_on_the_sign": "yes"}, "rock salt": {"r²SCAN+rVV10": 50.1, "r²SCAN": 100.7, "PBEsol": 111.1, "LDA": 92.7, "HSE06": 153.8, "methods_agree_on_the_sign": "yes"}, "zinc blende": {"r²SCAN+rVV10": 24.8, "r²SCAN": 25.3, "PBEsol": 21.1, "LDA": 20.3, "HSE06": 30.1, "methods_agree_on_the_sign": "yes"}}, "lowest_of_these": {"r²SCAN+rVV10": "wurtzite", "r²SCAN": "wurtzite", "PBEsol": "wurtzite", "LDA": "wurtzite", "HSE06": "wurtzite"}, "changes": {"from": "ZnO with Mg on 25% of the cation sites, stress-free", "the wurtzite phase's own energy, in meV per formula unit": {"r²SCAN+rVV10": 0.1, "r²SCAN": 0.1, "PBEsol": 0.1, "LDA": 0.1, "HSE06": 0.1, "methods_agree_on_the_sign": "too close to tell"}, "the layered hexagonal (held flat) phase's energy over the wurtzite phase's, in meV per formula unit": {"r²SCAN+rVV10": 0.0, "r²SCAN": 0.0, "PBEsol": 0.0, "LDA": 0.0, "HSE06": 0.0, "methods_agree_on_the_sign": "too close to tell"}, "the rock salt phase's energy over the wurtzite phase's, in meV per formula unit": {"r²SCAN+rVV10": 0.0, "r²SCAN": -0.1, "PBEsol": -0.1, "LDA": 0.0, "HSE06": -0.1, "methods_agree_on_the_sign": "too close to tell"}, "the zinc blende phase's energy over the wurtzite phase's, in meV per formula unit": {"r²SCAN+rVV10": 0.0, "r²SCAN": 0.0, "PBEsol": -0.1, "LDA": 0.0, "HSE06": -0.1, "methods_agree_on_the_sign": "too close to tell"}, "the wurtzite phase's gap, in eV": {"r²SCAN+rVV10": -0.01, "r²SCAN": -0.01, "PBEsol": -0.01, "LDA": -0.01, "HSE06": -0.01, "methods_agree_on_the_sign": "too close to tell"}, "the wurtzite phase's last filled and first empty levels, in eV": {"HSE06": [0.01, 0.0]}}, "phases": {"wurtzite": {"search": "PET-MAD relaxed 51 starts, of which 51 kept this phase, and r²SCAN+rVV10 refined 2.", "r²SCAN+rVV10": {"a_A": 3.235, "c_A": 5.169, "c_over_a": 1.598, "mean_u": 0.3821, "least_and_most_buckling_of_a_column_A": [0.61, 0.62], "volume_per_cation_site_A3": 23.42, "by_element": {"Zn": {"coordination": 4.0, "bond_A": 1.97, "bader_charge_e": 1.28}, "Mg": {"coordination": 4.0, "bond_A": 1.96, "bader_charge_e": 1.74}, "O": {"coordination": 4.0, "bond_A": 1.967, "bader_charge_e": -1.39}}}, "r²SCAN": {"a_A": 3.244, "c_A": 5.184}, "PBEsol": {"a_A": 3.24, "c_A": 5.189}, "LDA": {"a_A": 3.2, "c_A": 5.128}, "gap_eV": {"r²SCAN+rVV10": 1.82, "r²SCAN": 1.86, "PBEsol": 1.28, "LDA": 1.39, "HSE06": 3.14}}, "layered hexagonal (held flat)": {"r²SCAN+rVV10": {"a_A": 3.434, "c_A": 4.358, "c_over_a": 1.269, "mean_u": 0.5, "least_and_most_buckling_of_a_column_A": [0.0, 0.0], "volume_per_cation_site_A3": 22.25, "by_element": {"Zn": {"coordination": 4.6, "bond_A": 2.033, "bader_charge_e": 1.3}, "Mg": {"coordination": 4.8, "bond_A": 2.028, "bader_charge_e": 1.74}, "O": {"coordination": 4.6, "bond_A": 2.032, "bader_charge_e": -1.41}}}, "r²SCAN": {"a_A": 3.441, "c_A": 4.378}, "PBEsol": {"a_A": 3.437, "c_A": 4.391}, "LDA": {"a_A": 3.398, "c_A": 4.327}, "gap_eV": {"r²SCAN+rVV10": 1.77, "r²SCAN": 1.81, "PBEsol": 1.24, "LDA": 1.36, "HSE06": 3.04}, "last_filled_and_first_empty_levels'_shifts_from_the_wurtzite_phase_eV": {"HSE06": [0.2, 0.1]}}, "rock salt": {"search": "PET-MAD relaxed 51 starts, of which 51 kept this phase, and r²SCAN+rVV10 refined 2.", "r²SCAN+rVV10": {"a_A": 4.24, "volume_per_cation_site_A3": 19.06, "by_element": {"Mg": {"coordination": 6.0, "bond_A": 2.103, "bader_charge_e": 1.75}, "Zn": {"coordination": 6.0, "bond_A": 2.126, "bader_charge_e": 1.33}, "O": {"coordination": 6.0, "bond_A": 2.12, "bader_charge_e": -1.43}}}, "r²SCAN": {"a_A": 4.252}, "PBEsol": {"a_A": 4.252}, "LDA": {"a_A": 4.2}, "gap_eV": {"r²SCAN+rVV10": 2.17, "r²SCAN": 2.16, "PBEsol": 1.44, "LDA": 1.68, "HSE06": 3.37}, "last_filled_and_first_empty_levels'_shifts_from_the_wurtzite_phase_eV": {"HSE06": [0.27, 0.5]}}, "zinc blende": {"search": "PET-MAD relaxed 51 starts, of which 51 kept this phase, and r²SCAN+rVV10 refined 2.", "r²SCAN+rVV10": {"a_A": 4.541, "volume_per_cation_site_A3": 23.4, "by_element": {"Mg": {"coordination": 4.0, "bond_A": 1.958, "bader_charge_e": 1.73}, "Zn": {"coordination": 4.0, "bond_A": 1.969, "bader_charge_e": 1.27}, "O": {"coordination": 4.0, "bond_A": 1.966, "bader_charge_e": -1.39}}}, "r²SCAN": {"a_A": 4.554}, "PBEsol": {"a_A": 4.551}, "LDA": {"a_A": 4.495}, "gap_eV": {"r²SCAN+rVV10": 1.71, "r²SCAN": 1.75, "PBEsol": 1.18, "LDA": 1.29, "HSE06": 3.0}, "last_filled_and_first_empty_levels'_shifts_from_the_wurtzite_phase_eV": {"HSE06": [0.02, -0.11]}}}, "r²SCAN+rVV10_structure_of_the_wurtzite_phase": {"cell_A": [[9.705, 0.0, 0.0], [0.0, 11.206, 0.0], [0.0, 0.0, 10.338]], "fractional_positions": {"Zn": "0.0005 0.9999 0.9995; 0.1664 0.2504 0.0004; 0.0004 0.1670 0.2497; 0.1677 0.4185 0.2504; 0.9985 0.9989 0.4993; 0.0009 0.1672 0.7492; 0.1659 0.4159 0.7500; 0.9998 0.4986 0.9993; 0.1659 0.7503 0.9994; 0.9997 0.6673 0.2489; 0.1678 0.9185 0.2497; 0.0006 0.4999 0.4987; 0.1666 0.7499 0.4988; 0.9999 0.6666 0.7494; 0.1654 0.9163 0.7490; 0.3345 0.1662 0.2503; 0.4990 0.4157 0.2508; 0.3348 0.9990 0.5013; 0.5001 0.2498 0.5014; 0.3321 0.1679 0.7506; 0.5001 0.4168 0.7518; 0.4997 0.7509 0.0003; 0.3338 0.6666 0.2495; 0.3330 0.4999 0.5005; 0.5009 0.7506 0.4996; 0.3333 0.6681 0.7498; 0.5022 0.9165 0.7520; 0.6666 0.0011 0.0039; 0.8340 0.2493 0.0003; 0.8337 0.4163 0.2502; 0.8335 0.2498 0.4997; 0.8345 0.4160 0.7500; 0.8335 0.7495 0.0006; 0.8324 0.7505 0.4995; 0.6668 0.6666 0.7519; 0.8322 0.9164 0.7514", "Mg": "0.1670 0.2494 0.4983; 0.3307 0.0007 0.9979; 0.4986 0.2509 0.9991; 0.3330 0.5010 0.9982; 0.4980 0.9164 0.2489; 0.6663 0.1678 0.2507; 0.6667 0.9989 0.5004; 0.6679 0.1657 0.7512; 0.6669 0.4987 0.9995; 0.6666 0.6652 0.2492; 0.8350 0.9163 0.2482; 0.6667 0.5002 0.5012", "O": "0.0002 0.0003 0.1906; 0.1674 0.2508 0.1922; 0.0005 0.1664 0.4410; 0.1671 0.4159 0.4412; 0.9989 0.9999 0.6908; 0.1667 0.2502 0.6882; 0.0004 0.1666 0.9404; 0.1672 0.4168 0.9409; 0.0001 0.5002 0.1906; 0.1669 0.7508 0.1909; 0.9996 0.6668 0.4404; 0.1671 0.9171 0.4410; 0.0002 0.5000 0.6901; 0.1663 0.7499 0.6899; 0.9997 0.6660 0.9406; 0.1661 0.9165 0.9400; 0.3338 0.0002 0.1881; 0.5007 0.2496 0.1894; 0.3336 0.1661 0.4416; 0.5005 0.4168 0.4421; 0.3340 0.9998 0.6930; 0.5013 0.2495 0.6934; 0.3330 0.1669 0.9415; 0.4995 0.4172 0.9428; 0.3338 0.5004 0.1886; 0.5010 0.7501 0.1918; 0.3337 0.6665 0.4409; 0.5008 0.9168 0.4393; 0.3332 0.5003 0.6923; 0.5008 0.7503 0.6911; 0.3331 0.6672 0.9408; 0.4992 0.9182 0.9434; 0.6666 0.0002 0.1955; 0.8330 0.2495 0.1915; 0.6665 0.1655 0.4414; 0.8325 0.4169 0.4416; 0.6670 0.0006 0.6902; 0.8330 0.2493 0.6913; 0.6654 0.1672 0.9416; 0.8328 0.4161 0.9410; 0.6665 0.4994 0.1902; 0.8322 0.7500 0.1916; 0.6666 0.6654 0.4396; 0.8323 0.9166 0.4387; 0.6670 0.5000 0.6914; 0.8330 0.7501 0.6910; 0.6663 0.6657 0.9430; 0.8324 0.9169 0.9428"}}, "run_times": ["one phase's search with PET-MAD, and its r²SCAN+rVV10 relaxations in our DFT code, 6 runs (96 atoms): 84 to 314 s each on 8 vCPUs (AMD EPYC, AMD EPYC 9755, Intel Xeon).", "one route's r²SCAN+rVV10 relaxations and elastic bands in our DFT code, with starts and steps from PET-MAD (96 atoms): 553 s on 8 vCPUs (AMD EPYC 9755).", "r²SCAN+rVV10 single points in our DFT code, with a search for lower electronic states and Bader charges (96 atoms): 691 s on 8 vCPUs (AMD EPYC 9755).", "the phases, bands and saddle relaxed again in r²SCAN, in our DFT code, with steps from PET-MAD (96 atoms): 842 s on 8 vCPUs (Intel Xeon Platinum 8488C).", "r²SCAN single points in our DFT code, with a search for lower electronic states (96 atoms): 137 s on 8 vCPUs (AMD EPYC 9755).", "the phases, bands and saddle relaxed again in PBEsol, in our DFT code, with steps from PET-MAD (96 atoms): 443 s on 8 vCPUs (AMD EPYC 9755).", "PBEsol single points in our DFT code, with a search for lower electronic states (96 atoms): 134 s on 8 vCPUs (AMD EPYC 9755).", "the phases, bands and saddle relaxed again in LDA, in our DFT code, with steps from PET-MAD (96 atoms): 436 s on 8 vCPUs (Intel Xeon 6975P-C).", "LDA single points in our DFT code, with a search for lower electronic states (96 atoms): 93 s on 8 vCPUs (AMD EPYC 9755).", "HSE06 single points in our DFT code, with a search for lower electronic states (96 atoms): 40 s on one H100."]}